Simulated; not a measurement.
{"formula": "Cs3(HSeO4)(SeO4)", "space_group": "P2_1/m", "property": "spin–orbit splittings at the band edges", "method": {"name": "r²SCAN with spin–orbit coupling", "program": "dft", "known_error": "In our tests on 11 semiconductors with no atom heavier than tellurium, r²SCAN's split-off energies were typically 5% under the measured ones (in Carrier and Wei, arXiv:cond-mat/0403409), while its gaps are usually too narrow, and its spin splittings have had only one test against measurement (Sakano et al., arXiv:1205.3005)."}, "notes": ["The bands, and so the gap, were made self-consistent with spin–orbit coupling, with no atom moved.", "The crystal has an inversion, which with time reversal keeps every level twofold, so no band's spins are split.", "Coordinates of k are in the reciprocal axes of the conventional cell.", "The remaining notes are on the crystal's structure and ground state.", "The gap in r²SCAN is typically 20 to 30% too narrow, by our tests."], "structure": {"cell": {"a": 8.466, "b": 6.386, "c": 10.908, "beta": 112.08}, "sites": [["Cs", "2e", 0.0025, 0.25, 0.236], ["Cs", "2e", 0.3883, 0.25, 0.0514], ["Cs", "2e", 0.6036, 0.25, 0.4471], ["H", "2e", 0.998, 0.25, 0.7259], ["Se", "2e", 0.2356, 0.25, 0.6767], ["Se", "2e", 0.7621, 0.25, 0.8209], ["O", "2e", 0.0154, 0.25, 0.6365], ["O", "2e", 0.2568, 0.25, 0.5348], ["O", "2e", 0.725, 0.25, 0.958], ["O", "2e", 0.973, 0.25, 0.857], ["O", "4f", 0.3041, 0.037, 0.7629], ["O", "4f", 0.3158, 0.5382, 0.2672]], "relaxed_in": "r²SCAN", "starting_structure": "a measured one, of the deuterated compound, from the Crystallography Open Database"}, "values": {"r²SCAN_gap_without_the_coupling_eV": 4.57, "r²SCAN_gap_with_the_coupling_eV": 4.57, "valence_top_at": "zone-boundary point k = (0, 0.5, 0)", "conduction_bottom_at": "Γ", "valence_spin_splitting_meV": 0, "valence_spin_splitting_coefficient_α_eV_Å": 0, "conduction_spin_splitting_meV": 0, "conduction_spin_splitting_coefficient_α_eV_Å": 0}, "ground_state": {"method": "r²SCAN", "program": "dft", "energy_above_hull_meV_per_atom": 0, "magnetic_order": "none"}, "notes_on_the_results": {"notes": ["Without the coupling, neither edge is a threefold level that lies clear of the other bands, so no split-off energy is given."]}, "run_times": {"this_property": ["r²SCAN+SOC single point with band energies (28 atoms, 18 k-points, with a search for the band edges over many further k-points): 29 s on 16 vCPUs (AMD EPYC)."]}}